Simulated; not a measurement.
{"material": "amorphous As₂₉Sb₂₂Se₃₀Te₁₉", "nominal_atomic_percent": {"As": 29.0, "Sb": 22.0, "Se": 30.0, "Te": 19.0}, "how_its_cells_were_made": "A learned potential (a NEP) cooled 6 melts of about 100 atoms (starting temperature 1200 K) at 0.7 to 2.1 K/ps, under 0.3 GPa, and another, PET-MAD, annealed them. VASP, in r²SCAN+rVV10 without spin, then relaxed each glass's atoms and volume at 0 K. The melts were cooled under a load, which was chosen to bring six trial glasses near their measured densities. So fast a quench leaves more disorder than a real glass has, and the composition may really crystallise or unmix.", "cell": "Number 6 of 6. One cell's values scatter about the glass's.", "atoms_in_the_cell": {"As": 30, "Sb": 22, "Se": 30, "Te": 19}, "structure": {"method": "A learned potential's quench, last relaxed in r²SCAN+rVV10 by our DFT code.", "cubic_cell_side_angstrom": 14.627, "positions_angstrom": {"As": [[10.05, 8.06, 10.24], [13.62, 13.16, 0.93], [2.34, 14.25, 14.18], [2.08, 3.04, 3.83], [1.39, 14.19, 2.79], [0.31, 1.3, 4.17], [4.55, 1.83, 9.13], [2.69, 14.52, 6.52], [6.91, 11.06, 14.05], [1.71, 11.75, 8.86], [4.77, 10.82, 7.37], [8.6, 9.4, 13.35], [3.11, 13.31, 4.4], [2.82, 3.52, 9.75], [0.64, 5.03, 4.3], [1.57, 11.46, 4.92], [0.37, 2.67, 7.25], [7.33, 4.35, 13.13], [11.48, 2.1, 14.38], [2.1, 1.54, 12.58], [11.73, 9.21, 11.72], [10.79, 10.5, 13.61], [6.7, 5.18, 9.97], [2.3, 4.29, 7.47], [6.7, 4.75, 0.84], [2.39, 10.3, 6.96], [13.59, 3.97, 5.69], [4.93, 6.3, 14.54], [10.56, 7.44, 1.52], [4.24, 5.36, 10.5]], "Sb": [[9.94, 13.74, 3.91], [6.42, 6.23, 7.49], [3.73, 8.24, 10.36], [12.7, 6.9, 13.32], [10.25, 4.44, 11.04], [12.87, 5.6, 7.71], [1.46, 7.27, 5.64], [7.91, 9.68, 9.71], [13.66, 0.14, 9.69], [0.21, 3.35, 0.58], [1.44, 7.99, 0.46], [12.42, 10.81, 9.6], [9.69, 7.03, 5.16], [4.75, 13.45, 11.61], [13.68, 9.37, 3.12], [10.89, 14.08, 7.76], [6.18, 12.55, 2.82], [7.78, 1.8, 13.93], [5.65, 9.05, 4.74], [10.66, 13.04, 12.59], [1.7, 11.2, 12.55], [8.61, 2.24, 6.18]], "Se": [[7.27, 11.07, 4.66], [10.51, 5.64, 3.1], [0.75, 10.0, 10.3], [4.69, 13.71, 14.18], [4.49, 10.74, 9.75], [13.46, 3.32, 8.97], [11.3, 8.72, 8.31], [4.2, 7.51, 7.79], [6.35, 3.16, 8.39], [9.41, 5.56, 13.17], [12.43, 4.4, 0.17], [13.87, 7.14, 1.72], [2.2, 9.98, 3.09], [10.16, 12.22, 9.62], [5.25, 1.39, 11.41], [13.47, 2.11, 2.44], [5.73, 2.52, 0.77], [2.63, 1.18, 1.37], [10.62, 2.02, 12.1], [14.41, 1.67, 13.23], [12.58, 5.56, 11.08], [7.78, 8.46, 7.36], [9.55, 2.34, 1.14], [0.6, 6.92, 12.83], [13.65, 8.14, 5.51], [8.81, 0.89, 8.39], [10.05, 12.32, 6.11], [3.41, 9.46, 13.15], [8.11, 12.37, 1.05], [11.33, 13.6, 0.49]], "Te": [[9.75, 4.84, 7.02], [3.04, 5.87, 1.67], [7.29, 0.24, 4.08], [1.8, 0.16, 10.32], [3.82, 2.16, 5.65], [4.67, 9.66, 2.16], [13.41, 12.94, 11.87], [13.16, 12.73, 3.47], [14.13, 10.62, 14.45], [3.71, 4.63, 12.94], [14.25, 12.89, 7.57], [11.11, 1.4, 5.12], [4.9, 13.53, 7.61], [7.14, 6.77, 3.92], [7.4, 12.47, 11.89], [10.86, 9.62, 2.93], [8.01, 8.11, 1.03], [6.41, 7.86, 11.33], [0.94, 6.48, 8.35]]}}, "density": {"method": "The volume that VASP's r²SCAN+rVV10 gave after the learned potential's quench.", "known_error": "It was about 4% under the measured density in 32 chalcogenide glasses and films.", "g_per_cm3": 5.16}, "thermal_conductivity": {"method": "Calculated by the harmonic theory of Allen and Feldman, in r²SCAN+rVV10 without spin, by our plane-wave PAW DFT code. That relaxed the cell's atoms again at its volume, to 0.003 eV/Å, and found its force constants by perturbation theory, at 300 eV and Γ. They were interpolated to 4×4×4 wavevectors, with the long-ranged forces of the Born charges. A mode's diffusivity sums its couplings to the others by the heat flux, and we gave that sum's delta function a Gaussian's standard deviation of 0.33 meV, which is four spacings of the lower half of the modes. The modes have Bose–Einstein statistics, and the structure is frozen at every temperature. Anharmonicity, the long free paths of sound waves, any electrons' heat and a film's interfaces are left out.", "known_error": "It usually reads low, and it failed its check on changes. For about 35 chalcogenide glasses and films at room temperature, it gave a median of about 0.75 of the measured value, and 0.6 to 1.15 for eight in ten. Most bulk selenides read about 0.7, as did Ge₂Sb₂Te₅, the best-measured film, while one laboratory's films and two Te-rich glasses mostly read high. It followed the changes among bulk Ge–Ga–Se glasses, but among like tellurides it did worse than assuming none. Other temperatures are unchecked, and many such glasses soften or crystallise below 600 K.", "cautions": ["Some of these results are doubtful; see the notes after them."], "at_300_k_w_per_m_k": 0.144, "along_x_y_and_z_at_300_k_w_per_m_k": [0.152, 0.146, 0.136], "by_temperature_w_per_m_k": {"100 K": 0.133, "150 K": 0.14, "200 K": 0.142, "250 K": 0.144, "300 K": 0.144, "400 K": 0.145, "500 K": 0.146, "600 K": 0.146}, "notes_on_the_results": {"cautions": ["In this cell, some interpolated modes away from Γ are imaginary, and are left out."]}}, "dielectric_response": {"method": "Perturbation theory in r²SCAN+rVV10 by our DFT code, on one shifted k-point, with the ions' part from the harmonic modes at Γ. One soft mode can dominate that part in a cell.", "known_error": "These weren't checked against measurements, and defect levels in a quenched cell's gap can inflate them. In 99 chalcogenide cells the electronic constant was a median 6% above that of a method in VASP, and the static one 9%. In this cell, the program warned that the k-points may be too few for this response.", "electronic_dielectric_constant": 13.5, "static_dielectric_constant": 29.3, "mean_born_charges_e": {"As": 0.71, "Sb": 3.06, "Se": -1.88, "Te": -1.68}}, "notes_on_the_results": {"remarks": ["1 of the 6 melts showed Bragg peaks at first, and ended amorphous only when cooled again, faster."]}, "run_times": ["r²SCAN+rVV10 relaxation, perturbation theory with a field and Allen–Feldman sums in our DFT code (101 atoms): 1,289 s on 16 vCPUs (AMD EPYC)."]}